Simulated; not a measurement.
{"formula": "YAg(CO3)2", "space_group": "C2/c", "property": "effective masses", "method": {"name": "r²SCAN without spin–orbit coupling or phonons, as the bare bands' conductivity masses, averaged over each edge's carriers at 300 K", "program": "The DFT code and BoltzTraP2 26.3.1", "known_error": "We have no test on bands as narrow as its holes', whose masses depend strongly on the functional, and whose real carriers often hop as small polarons, while in our tests the electrons' masses of 12 semiconductors were 8% off HSE06's."}, "notes": ["A carrier's mass is the harmonic mean over directions.", "The distance to the next band is the least at one k-point, among the states within 0.1 eV of the edge.", "Coordinates of k are in the reciprocal axes of the conventional cell.", "The remaining notes are on the crystal's structure and ground state.", "r²SCAN puts Cu's and Ag's filled d levels too high, so such a compound's gap is typically 0.8 to 1.5 eV too narrow, and can close."], "structure": {"cell": {"a": 9.583, "b": 8.234, "c": 7.195, "beta": 119.97}, "sites": [["Ag", "4e", 0, 0.0704, 0.25], ["Y", "4e", 0, 0.5873, 0.25], ["C", "8f", 0.239, 0.3642, 0.2792], ["O", "8f", 0.0932, 0.3753, 0.1169], ["O", "8f", 0.1537, 0.2151, 0.7327], ["O", "8f", 0.2364, 0.0565, 0.5526]], "relaxed_in": "r²SCAN", "starting_structure": "a calculated one from the Alexandria database"}, "values": {"electron_mass_mₑ": 0.84, "electron_masses_by_direction_mₑ": {"at 16° from [101]": 0.64, "along b": 0.91, "at 2° from [10−1]": 1.1}, "electron_density_of_states_mass_mₑ": 0.85, "effective_density_of_conduction_states_at_300_K_per_cm3": 2e+19, "conduction_bottom_at": "Γ", "distance_to_the_next_conduction_band_eV": 1.48, "hole_mass_mₑ": 19, "hole_masses_by_direction_mₑ": {"at 13° from c": 13, "at 13° from the normal to the bc plane": 22, "along b": 31}, "hole_density_of_states_mass_mₑ": 19, "effective_density_of_valence_states_at_300_K_per_cm3": 2.1e+21, "valence_top_at": "near k = (0.1, 0, 0.17)", "distance_to_the_next_valence_band_eV": 0.0}, "ground_state": {"method": "r²SCAN", "program": "dft", "energy_above_hull_meV_per_atom": 9, "magnetic_order": "none"}, "run_times": {"this_property": ["r²SCAN single point with band energies, 5 runs (20 atoms, 36 k-points): from 8 s (bands at 72 k-points) to 29 s (bands at 299 k-points) on 16 vCPUs (AMD EPYC), summing to 94 s.", "r²SCAN single point with band energies (20 atoms, 36 k-points, bands at 1 k-point): 8 s on 4 vCPUs (AMD EPYC).", "BoltzTraP2, band interpolation and Boltzmann transport (20 atoms, 3 bands, 484 irreducible k-points): 4 s on 4 vCPUs (Intel Xeon).", "Together these used 26 vCPU-minutes."]}}